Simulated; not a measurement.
{"formula": "Ba2CdBr6", "space_group": "P2_1/c", "property": "spin–orbit splittings at the band edges", "method": {"name": "r²SCAN with spin–orbit coupling", "program": "dft", "known_error": "In our tests on 11 semiconductors with no atom heavier than tellurium, r²SCAN's split-off energies were typically 5% under the measured ones (in Carrier and Wei, arXiv:cond-mat/0403409), while its gaps are usually too narrow, and its spin splittings have had only one test against measurement (Sakano et al., arXiv:1205.3005)."}, "notes": ["The bands, and so the gap, were made self-consistent with spin–orbit coupling, with no atom moved.", "The crystal has an inversion, which with time reversal keeps every level twofold, so no band's spins are split.", "The remaining notes are on the crystal's structure and ground state.", "The gap of a halide in r²SCAN+rVV10 is typically 25 to 35% too narrow, by our tests."], "values": {"r²SCAN_gap_without_the_coupling_eV": 4.05, "r²SCAN_gap_with_the_coupling_eV": 3.99, "valence_top_at": "Γ", "conduction_bottom_at": "Γ", "valence_spin_splitting_meV": 0, "valence_spin_splitting_coefficient_α_eV_Å": 0, "conduction_spin_splitting_meV": 0, "conduction_spin_splitting_coefficient_α_eV_Å": 0}, "structure": {"cell": {"a": 6.917, "b": 8.416, "c": 12.11, "beta": 123.46}, "sites": [["Ba", "4e", 0.2902, 0.1101, 0.7428], ["Cd", "2a", 0, 0, 0], ["Br", "4e", 0.1616, 0.0218, 0.2604], ["Br", "4e", 0.2097, 0.696, 0.0512], ["Br", "4e", 0.3875, 0.1686, 0.0509]], "relaxed_in": "r²SCAN+rVV10", "starting_structure": "a calculated one from the Alexandria database"}, "ground_state": {"method": "r²SCAN+rVV10", "program": "dft", "energy_above_hull_meV_per_atom": 10, "magnetic_order": "none"}, "notes_on_the_results": {"notes": ["Without the coupling, neither edge is a threefold level that lies clear of the other bands, so no split-off energy is given."]}, "run_times": {"this_property": ["r²SCAN single point (18 atoms, 24 k-points): 22 s on 4 vCPUs (Intel Xeon).", "r²SCAN single point (18 atoms, 72 k-points): 12 s on 16 vCPUs (Intel Xeon).", "r²SCAN single point with band energies (18 atoms, 24 k-points, bands at 53 k-points): 15 s on 16 vCPUs (Intel Xeon).", "r²SCAN single point with band energies (18 atoms, 24 k-points, bands at 5 k-points): 24 s on 4 vCPUs (Intel Xeon).", "r²SCAN+SOC single point with band energies (18 atoms, 24 k-points, with a search for the band edges over many further k-points): 58 s on 16 vCPUs (Intel Xeon).", "Together these used 26 vCPU-minutes."]}}